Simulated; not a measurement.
{"material": "amorphous Al₅₆Hf₃₄Ti₁₀ oxide", "nominal_atomic_percent": {"Al": 20.59, "Hf": 12.5, "O": 63.24, "Ti": 3.68}, "how_its_cells_were_made": "The learned potential PET-MAD-S 1.6 cooled 6 melts of about 99 atoms (starting temperature 3900 to 4400 K) at 86 to 97 K/ps, with its pressure corrected to DFT's, to 45% of their starting temperature, and then to 300 K in a few ps. VASP, in r²SCAN+rVV10 without spin, then relaxed each glass's atoms and volume at 0 K. Springs kept the hot anions from pairing. So fast a quench leaves more disorder than a real glass has, and the composition may really crystallise or unmix.", "cell": "Number 3 of 6. One cell's values scatter about the glass's.", "atoms_in_the_cell": {"Al": 20, "Hf": 12, "O": 62, "Ti": 4}, "structure": {"method": "A learned potential's quench, last relaxed in r²SCAN+rVV10 by our DFT code.", "cubic_cell_side_angstrom": 10.297, "positions_angstrom": {"Al": [[4.09, 2.93, 5.77], [5.81, 10.27, 0.32], [7.64, 7.73, 7.51], [1.62, 1.18, 7.38], [2.95, 5.07, 8.03], [2.18, 2.71, 10.28], [7.76, 0.12, 8.58], [9.95, 1.66, 5.12], [8.12, 10.05, 6.0], [0.92, 3.28, 2.55], [6.78, 0.17, 3.2], [5.84, 5.0, 6.69], [2.96, 8.65, 4.0], [0.24, 8.76, 4.49], [8.92, 5.51, 9.57], [6.87, 2.36, 6.07], [10.07, 2.92, 8.21], [2.53, 1.14, 4.32], [9.11, 4.16, 4.42], [4.99, 4.91, 4.01]], "Hf": [[7.72, 4.61, 1.9], [9.07, 1.63, 0.89], [5.06, 7.78, 8.8], [4.36, 2.31, 2.1], [2.35, 8.03, 7.05], [5.27, 7.75, 1.81], [1.86, 5.8, 4.76], [0.71, 6.62, 1.76], [7.34, 7.12, 4.47], [6.65, 3.15, 9.45], [10.29, 8.85, 9.16], [3.83, 5.13, 0.89]], "O": [[5.62, 0.7, 1.94], [7.45, 2.72, 1.16], [7.35, 4.93, 10.11], [5.75, 6.11, 5.15], [4.24, 4.24, 7.19], [8.45, 6.7, 6.21], [9.53, 10.24, 4.97], [3.59, 8.72, 2.36], [2.64, 4.33, 9.58], [1.72, 9.81, 4.62], [8.82, 7.05, 8.75], [2.66, 1.76, 6.1], [1.36, 2.24, 8.78], [9.1, 8.02, 3.59], [5.78, 3.67, 5.28], [0.9, 7.27, 8.33], [8.91, 9.24, 7.52], [1.78, 5.55, 6.81], [9.56, 5.37, 0.92], [4.01, 2.18, 4.06], [5.18, 1.55, 6.55], [7.67, 1.06, 7.11], [0.59, 7.64, 5.86], [10.27, 5.01, 5.39], [3.44, 6.76, 8.26], [6.52, 1.08, 9.52], [5.6, 3.99, 2.58], [4.2, 9.86, 4.7], [6.66, 8.98, 8.52], [1.45, 9.77, 7.79], [8.33, 0.14, 2.27], [6.85, 0.72, 4.84], [6.81, 8.87, 0.77], [2.29, 6.45, 0.78], [3.43, 1.39, 0.24], [6.22, 6.51, 7.72], [7.22, 6.77, 2.14], [1.06, 5.03, 3.0], [3.37, 4.52, 4.72], [9.71, 8.03, 0.85], [2.7, 0.82, 2.52], [0.65, 2.37, 1.01], [1.38, 7.63, 3.41], [6.89, 3.69, 7.49], [8.8, 2.56, 9.36], [9.02, 0.06, 9.86], [7.91, 5.23, 3.87], [1.4, 9.52, 0.25], [2.7, 3.51, 1.74], [4.97, 3.51, 0.17], [5.07, 6.56, 0.17], [0.07, 1.87, 6.8], [4.38, 6.15, 2.72], [8.52, 2.73, 5.21], [9.34, 3.42, 2.76], [6.92, 8.71, 5.95], [9.84, 4.69, 8.24], [3.13, 7.4, 5.25], [4.45, 9.18, 0.05], [6.46, 8.72, 3.33], [4.19, 9.06, 7.32], [0.96, 2.19, 4.02]], "Ti": [[8.27, 8.46, 1.87], [5.24, 10.08, 6.08], [10.12, 6.21, 7.0], [2.89, 10.04, 1.03]]}}, "density": {"method": "The volume that VASP's r²SCAN+rVV10 gave after the learned potential's quench.", "known_error": "It was 4% from the measured density (root mean square) in 45 oxide glasses and dense films.", "g_per_cm3": 5.88}, "thermal_conductivity": {"method": "Calculated by the harmonic theory of Allen and Feldman, in r²SCAN+rVV10 without spin, by our plane-wave PAW DFT code. That relaxed the cell's atoms again at its volume, to 0.003 eV/Å, and found its force constants by perturbation theory, at 500 eV and Γ. They were interpolated to 4×4×4 wavevectors, with the long-ranged forces of the Born charges. A mode's diffusivity sums its couplings to the others by the heat flux, and we gave that sum's delta function a Gaussian's standard deviation of 1.4 meV, which is four spacings of the lower half of the modes. The modes have Bose–Einstein statistics, and the structure is frozen at every temperature. Anharmonicity, the long free paths of sound waves, any electrons' heat and a film's interfaces are left out.", "known_error": "It usually reads low, and it failed its check on films. For about 55 bulk oxide glasses at room temperature, it gave a median 0.8 of the measured value, and 0.65 to 1.1 for eight in ten. About a quarter of those were measured as diffusivities, which we multiplied by our own heat capacities. For 19 oxide and nitride films the median was 0.8 too, but that range was 0.5 to 1.6, and it predicted the changes between one laboratory's films no better than assuming none. In–Zn and In–Ga–Zn oxides read 0.45 to 0.75, and no oxide of Hf or Zr could be checked. Other temperatures are nearly unchecked, and the cold values can be much lower still, as Si₃N₄'s was at 100 K.", "at_300_k_w_per_m_k": 1.04, "along_x_y_and_z_at_300_k_w_per_m_k": [1.02, 1.02, 1.07], "by_temperature_w_per_m_k": {"100 K": 0.391, "150 K": 0.615, "200 K": 0.797, "250 K": 0.935, "300 K": 1.04, "400 K": 1.17, "500 K": 1.24, "600 K": 1.29}}, "dielectric_response": {"method": "Perturbation theory in r²SCAN+rVV10 by our DFT code, on a shifted 2×2×2 mesh, with the ions' part from the harmonic modes at Γ. One soft mode can dominate that part in a cell.", "known_error": "These weren't themselves checked against measurements. In 356 oxide cells both constants were a median 2% above those of a method in VASP, whose static constant erred by about 25% against measured oxides. That one was 1.6 to 1.8 times too high for five of nine films with much La or Zr, and only 0.4 to 0.6 of the four highest measured constants, those of Nb₂O₅, SrTa₂O₆, LaLuO₃ and a bismuth borate.", "electronic_dielectric_constant": 3.73, "static_dielectric_constant": 14.8, "mean_born_charges_e": {"Al": 2.98, "Hf": 4.79, "O": -2.17, "Ti": 4.4}}, "run_times": ["r²SCAN+rVV10 relaxation, perturbation theory with a field and Allen–Feldman sums in our DFT code (98 atoms): 552 s on 16 vCPUs (AMD EPYC)."]}